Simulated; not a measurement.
{"formula": "GeV4Se8", "space_group": "I-4m2", "property": "relaxed structure and formation energy", "method": {"name": "r²SCAN", "program": "dft", "known_error": "On magnetic metals in our tests, it missed measured formation enthalpies by 0.08 eV per atom and volumes by 2% on average. Its competing phases and elements may have used any of our builds. Put on one zero, their energies agreed within 0.13 meV per atom in nine of ten, but about one magnetic run in fifty ended in another state."}, "notes": ["The hull is built from a list of measured and predicted phases of these elements, in the same method. Most of those were relaxed by a learned potential and then loosely by DFT, which in a few left the potential's cell as it was.", "In our tests the cohesive energies of 22 transition metals missed by 0.4 eV per atom on average, and a compound carries its elements' errors in proportion.", "A label such as Se1 counts that element's sites, in the structure's order.", "The formation energy is relative to diamond Ge, bcc V and trigonal Se.", "Without a U, r²SCAN can turn an insulating sulfide or selenide with moments into a metal, as r²SCAN did GaV₄S₈ in our tests, though most such metals had no gap in HSE06 either.", "r²SCAN can give a metal moments that are too large, or that the real one lacks, and can choose the wrong order."], "structure": {"cell": {"a": 7.421, "c": 10.172}, "sites": [["Ge", "2a", 0, 0, 0], ["V", "8i", 0.2261, 0, 0.3982], ["Se", "8i", 0.244, 0, 0.6343], ["Se", "8i", 0.2742, 0, 0.1343]], "relaxed_in": "r²SCAN", "before_relaxation": {"source": "a calculated one from the Materials Project", "space_group": "R3m", "cell": {"a": 7.276, "c": 17.481}, "sites": [["Ge", "3a", 0, 0, 0], ["V", "3a", 0, 0, 0.4097], ["V", "9b", 0.1955, 0.8045, 0.2021], ["Se", "3a", 0, 0, 0.1408], ["Se", "3a", 0, 0, 0.6328], ["Se", "9b", 0.1777, 0.8223, 0.462], ["Se", "9b", 0.1864, 0.8136, 0.9586]]}}, "values": {"formation_energy_eV_per_atom": -0.845, "energy_above_hull_meV_per_atom": 0, "cohesive_energy_eV_per_atom": 4.14, "band_gap_eV": 0.0, "states_at_fermi_level_per_eV_per_atom": null, "unenhanced_sommerfeld_coefficient_mJ_per_K2_per_mol_of_atoms": null, "density_g_per_cm3": 5.38, "volume_Å3_per_atom": 21.55, "magnetic_order": "ferromagnetic", "kind_of_order_is_decided_in_this_method": false, "net_moment_μB_per_formula_unit": 7.65, "dimensions_of_bonding": 3, "is_polar": false, "nearest_neighbours_Å": {"V–Se": 2.4, "Ge–Se": 2.45}, "neighbours": {"Ge": "4 Se at 2.45 Å [GeSe₄ tetrahedron]", "V": "6 Se at 2.40 to 2.71 Å and 2 V at 3.15 Å [VSe₆ octahedron, uneven bonds, angles 77 to 100°]", "Se1": "3 V (1 at 2.40 and 2 at 2.49 Å)", "Se2": "1 Ge at 2.45 Å and 3 V (2 at 2.65 and 1 at 2.71 Å)"}, "lowest_mixture_of_other_formulas": [{"formula": "V5Se8", "space_group": "C2/m", "share_of_atoms": 0.5, "formation_energy_eV_per_atom": -0.98, "structure_is_from": "the Materials Project"}, {"formula": "V3Se4", "space_group": "C2/m", "share_of_atoms": 0.269, "formation_energy_eV_per_atom": -1.047, "structure_is_from": "the Materials Project"}, {"formula": "GeSe2", "space_group": "P2_1/c", "share_of_atoms": 0.231, "formation_energy_eV_per_atom": -0.317, "structure_is_from": "the Materials Project"}], "energy_above_that_mixture_meV_per_atom": 0}, "measured": ["Measured on GeV4Se8 (cubic, F-43m): density 5.787 g/cm³ (calculated from X-ray cell)."], "notes_on_the_results": {"notes": ["A learned potential took the first steps in at least one of the crystal's relaxations, and DFT finished the one that gave this structure. The crystal may be unstable against a distortion of lower symmetry.", "The magnetic order is undecided.", "The starting structure has space group R3m with 13 atoms in the primitive cell.", "Through its 4 Se, Ge shares corners with 12 V. Through its 6 Se, V shares edges with 6 V, and corners with 3 Ge.", "Another structure of this formula, one from the Materials Project in space group F-43m, lies 5 meV per atom above the crystal, which counts as a tie, and has nearly the same volume.", "The search for the ground state also went on from the structure and moments of another calculation of this crystal, which had ended lower than its usual starts, and whose times aren't counted here. That calculation began from its own structure, in space group F-43m, which may have been a measured one.", "No value is given for the states at the Fermi level or the Sommerfeld coefficient, since the states vary too steeply with energy there for an average to describe them."]}, "run_times": {"relaxation_and_ground_state": ["The learned potential PET-OMat, first guess at the structure, which DFT may not use (13 atoms): 8 s on 4 vCPUs (Intel Xeon).", "r²SCAN single point, 4 runs (13 atoms): from 16 s (5×5×5 k-mesh, light settings) to 34 s (50 k-points, spin-polarised, light settings) on 4 vCPUs (AMD EPYC), summing to 97 s.", "r²SCAN single point, 14 runs (spin-polarised): from 13 s (13 atoms, 50 k-points, light settings) to 2.0 min (26 atoms, 64 k-points, light settings) on 16 vCPUs, summing to 10 min.", "r²SCAN relaxation (13 atoms, 175 k-points, spin-polarised, 14 steps): 7.7 min on 16 vCPUs (AMD EPYC).", "r²SCAN single point, 4 runs (13 atoms, spin-polarised, light settings): from 36 s (50 k-points) to 4.9 min (5×5×5 k-mesh) on 4 vCPUs, summing to 8.0 min.", "r²SCAN single point, 2 runs (spin-polarised): 31 s (26 atoms, 64 k-points, light settings) and 52 s (13 atoms, 7×7×7 k-mesh) on 16 vCPUs (AMD EPYC).", "r²SCAN relaxation, 8 runs: from 21 s (13 atoms, 5×5×5 k-mesh, 10 steps) to 4.4 min (26 atoms, 75 k-points, spin-polarised, 12 steps) on 16 vCPUs (AMD EPYC), summing to 16 min.", "r²SCAN single point, 5 runs (spin-polarised): from 87 s (13 atoms, 7×7×7 k-mesh) to 8.8 min (26 atoms, 192 k-points) on 4 vCPUs (Intel Xeon), summing to 27 min.", "r²SCAN relaxation (13 atoms, 5×5×5 k-mesh, spin-polarised, 2 steps): 75 s on 4 vCPUs (Intel Xeon).", "r²SCAN relaxation, 2 runs (26 atoms, 75 k-points, spin-polarised): 1.9 min (8 steps) and 5.0 min (7 steps) on 16 vCPUs (Intel Xeon).", "r²SCAN single point with band energies, 2 runs (13 atoms, 7×7×7 k-mesh, spin-polarised): 94 s (bands at 25 k-points) and 3.5 min (bands at 94 k-points) on 4 vCPUs (Intel Xeon).", "Together these used 14 vCPU-hours."]}}